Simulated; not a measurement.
{"formula": "CaPd2Si2", "space_group": "P4/nmm", "property": "Bader charges", "method": {"name": "r²SCAN, with Bader's analysis of the density", "program": "our DFT code", "known_error": "In our tests on over 100 crystals, our DFT code's and VASP's mean charges of an element differed by 0.01 e in the median, and by about 0.3 e at most, in perchlorates, where our DFT code's match a calculation with all the electrons."}, "notes": ["Sites are numbered by element in the order of the structure's list, and are given only where an element's atoms differ by 0.05 e or more.", "A Bader charge is not an oxidation state: in a salt it's usually smaller, and in an alloy it also counts how the atoms share the space.", "Our own script averages the atoms' charges, and gives any maximum of the density on a bond between two like atoms of a non-metal or metalloid to those atoms.", "Electrons between the atoms, as in an electride, count as an atom's unless the density has a maximum there."], "caution": "The crystal's structure or ground state is in some doubt; see the notes after the results.", "structure": {"origin_choice": 2, "cell": {"a": 4.164, "c": 10.062}, "sites": [["Ca", "2c", 0.25, 0.25, 0.2535], ["Pd", "2a", 0.75, 0.25, 0], ["Pd", "2c", 0.25, 0.25, 0.6286], ["Si", "2b", 0.75, 0.25, 0.5], ["Si", "2c", 0.25, 0.25, 0.8719]], "relaxed_in": "r²SCAN", "starting_structure": "a calculated one from the Open Quantum Materials Database"}, "values": {"mean_charges_e": {"Ca": 1.42, "Pd": -1.04, "Si": 0.33}, "charges_of_unlike_sites_e": {"Pd1": -0.82, "Pd2": -1.25, "Si1": 0.37, "Si2": 0.28}, "mean_basin_volumes_Å3": {"Ca": 13.2, "Pd": 21.2, "Si": 15.8}}, "ground_state": {"method": "r²SCAN", "program": "our DFT code", "energy_above_hull_meV_per_atom": 50, "magnetic_order": "none"}, "notes_on_the_results": {"notes": ["The remaining notes are on the crystal's structure and ground state.", "The crystal lies 50 meV per atom above another structure of this formula, one from the Materials Project in space group I4/mmm."]}, "run_times": {"this_property": ["Our DFT code, r²SCAN single point with Bader charges (10 atoms, 486 k-points): 34 s on 4 vCPUs (Intel Xeon)."]}}